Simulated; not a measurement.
{"formula": "CaZnOS", "space_group": "P6_3mc", "property": "surface energy and band edges", "of": {"face": "(1 0 -1 1)", "terminations": ["O, with Ca at 0.33 Å beneath it as cut", "Zn, with S at 0.26 Å beneath it as cut"]}, "method": {"name": "r²SCAN on a slab", "program": "dft"}, "notes": ["The cut breaks 6.8 Ca–S (3.05 Å), 4.5 Ca–O (2.28 Å) and 4.5 Zn–S (2.35 Å) bonds per nm², for the two new faces together.", "The slab's two sides differ, so its energy and stress are their means, and any pair of numbers is in the order of the terminations.", "The slab is bare and stoichiometric. A learned potential (PET-OMat) chose its cut.", "The remaining notes are on the crystal's structure and ground state.", "The gap in r²SCAN is typically 20 to 30% too narrow, by our tests."], "caution": "Some of these results are doubtful; see the notes after them.", "values": {"mean_surface_energy_J_per_m2": null, "ionisation_energy_eV": null, "electron_affinity_eV": null}, "structure": {"cell": {"a": 3.75, "c": 11.333}, "sites": [["Ca", "2b", "1/3", "2/3", 0], ["Zn", "2a", 0, 0, 0.229], ["O", "2a", 0, 0, 0.0616], ["S", "2b", "1/3", "2/3", 0.3107]], "relaxed_in": "r²SCAN", "starting_structure": "a calculated one from the Materials Project", "slab": {"atoms": 48, "thickness_A": 18.7, "surface_cell": {"a": 3.75, "b": 11.94, "gamma": 81.0}}}, "ground_state": {"method": "r²SCAN", "program": "dft", "energy_above_hull_meV_per_atom": 5, "magnetic_order": "none"}, "notes_on_the_results": {"notes": ["As cut, the slab has an electric field inside, from a polar cut or from charge that passes between its sides, and it wasn't relaxed. Another termination of this face needn't have one. Such a field tilts a slab's levels, and makes its energy depend on its thickness. So its figures are unreliable, and none is given as a value."], "on_the_method": {"known_error": "None applies, since it gives no value."}}, "run_times": {"this_property": ["The learned potential PET-OMat, first guess at the structure, which DFT may not use (8 atoms): 16 s on 4 vCPUs (Intel Xeon).", "The learned potential PET-OMat, screening and relaxations of candidate slabs, 4 runs (at most 128 atoms): from 32 s (1 face) to 6.2 min (13 faces) on 16 vCPUs, summing to 9.5 min.", "r²SCAN relaxation in a fixed cell, 4 runs (cell with vacuum): from 30 s (32 atoms, 10 k-points, 6 steps) to 47 s (72 atoms, 6 k-points, 4 steps) on 16 vCPUs (AMD EPYC), summing to 2.7 min.", "r²SCAN single point, 9 runs: from 10 s (8 atoms, 96 k-points) to 2.5 min (8 atoms, 1,575 k-points) on 4 vCPUs (AMD EPYC), summing to 8.7 min.", "r²SCAN single point, 7 runs (cell with vacuum): from 29 s (48 atoms, 8 k-points) to 9.6 min (88 atoms, 45 k-points) on 16 vCPUs (AMD EPYC), summing to 16 min.", "r²SCAN single point with band energies, 2 runs (cell with vacuum): 81 s (48 atoms, 12 k-points, bands at 21 k-points) and 99 s (72 atoms, 8 k-points, bands at 14 k-points) on 16 vCPUs (AMD EPYC).", "r²SCAN single point with band energies, 2 runs (8 atoms, bands at 1 k-point): 6 s (50 k-points) and 6 s (72 k-points) on 4 vCPUs (AMD EPYC).", "HSE06 single point (8 atoms, 50 k-points): 8 s on 16 vCPUs (AMD EPYC).", "HSE06 single point, 2 runs (cell with vacuum): 8.4 min (32 atoms, 8 k-points) and 14 min (48 atoms, 4 k-points) on 16 vCPUs (AMD EPYC).", "Together these used 15 vCPU-hours.", "These runs were for 4 cuts of its faces together."]}}